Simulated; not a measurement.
{"material": "amorphous In₂O₃", "defect": "Fe in place of In", "method": "These results are calculated by density functional theory, in the hybrid HSE06 unless a key names another functional. The film is modelled by 6 periodic cells, with no surface, which were chosen from 8 for a low energy and a wide gap. First the learned potential PET-MAD-S 1.6 quenched them from the melt at about 60 K/ps, with springs to keep hot anions from pairing. r²SCAN then aged each by keeping whichever of over 100 local disturbances lowered it, and r²SCAN+rVV10 relaxed it to zero stress. Plain r²SCAN then relaxed its atoms once more. Each site is a random In atom of a cell. The film only relaxes about the defect, and isn't melted or annealed with it, so an impurity that was there during growth may be bonded otherwise. Our plane-wave PAW DFT code relaxed each charge at fixed volume and spin, first in r²SCAN (500 eV) from distorted starts and from the neighbouring charges' structures, and then in HSE06 (450 eV) from the best of those, at the k-point (¼, ¼, ¼), with Γ too for the band edges. Spin–orbit coupling and zero-point motion are left out. Charged cells have Kumagai and Oba's correction, and vertical levels that of Gake et al., both in our own code, with the film's dielectric constants from perturbation theory in r²SCAN, at Γ in one to three of its cells. A carrier that is trapped away from the defect gets a point charge of its own, even in a neutral cell. Where such a neutral has one pair and no spin, the defect's point charge is shifted by the dipole of the ions' moves. With a distant carrier the correction is rough, and can be off by more than the error stated below.", "known_error": "In our tests, mostly on vacancies, H and main-group guests in oxides and nitrides, a site's thermodynamic level in HSE06 moved by 0.05 eV in VASP at the same structures (root mean square), by 0.2 in a cell four times as large, and by 0.2 with 60% more starts, which moved a mean of six sites by 0.1. Most hardly moved, and a few by 1 eV or more. Those starts moved HSE06's vertical levels by 0.4 eV, and formation energies in both HSE06 and r²SCAN by 0.2, apart from two sites in Si₃N₄. Where we compared them, HSE06's gaps of such cells lay from about 1.5 eV under measured ones (SiO₂ and AlN) to about 1 over (Nb₂O₅), so whether a level near an edge is in a real film's gap isn't settled.", "check_against_measurements": "In HSE06, eleven vertical levels in amorphous oxides were 0.9 eV from measured absorption, photoemission and detrapping energies (root mean square), which misses our bar of 0.6, though an absorption also has the attraction that these leave out. The error in a change was 1.2 eV, against 2.1 for predicting none. HSE06's thermodynamic levels in two silicate glasses failed against redox potentials in melts: under 80% of pairs were in order, and changes were worse than predicting none. A melt compensates each charge and these cells don't, and the errors follow the defect's charge, by about 1 eV for each unit.", "definitions": "A level is the Fermi level at which two relaxed charges are equal in energy, whatever barrier lies between them. A vertical level keeps the atoms of its first charge, and has no attraction between electron and hole. Each method's edges are its own highest filled and lowest empty levels of the same cell with nothing added. They can be tail states, and they and the film's own traps can lie on the miscoordinated atoms that a fast quench leaves. U is the level at which a charge gains an electron less that at which it loses one. It is given only at sites where every carrier is on or beside the defect, and the spin on the Fe changes in both steps with no bond between anions made or broken, so its mean needn't be the difference of the mean levels. A carrier counts as spread if under about half of it lies in a sphere of 15 atoms' volume. So small a cell can't hold a shallow, hydrogen-like state. A state with no unpaired electron is spin-restricted. Each method has its own state of each charge, which is the lowest that it found before any correction, except that one with a spread carrier has to be 0.7 eV lower to count, and one with a carrier trapped elsewhere 0.5 eV. Charges that weren't tried can be lower, as the film itself can trap further carriers. A bond is any contact within 0.45 Å of the covalent radii's sum that no third atom bridges at over 80°. But two cations, or two anions, that have two N or O neighbours in common count as bonded only if they share a filled orbital near the gap. Formation energies have the Fermi level at the method's own valence edge, and exchange atoms with bcc Fe and tetragonal In. They leave out what the glass itself gained, where undoing the defect shows a gain. If the Fe held all the change, its formal valence would be the charge plus 3.", "charges_tried": ["+1", "0", "−1", "−2"], "sites": 6, "levels": [{"charges": "+1/0", "above_valence_edge_in_hse06_ev": {"mean": 0.98, "standard_deviation": 0.23, "sites": 6}, "below_conduction_edge_in_hse06_ev": {"mean": 1.14, "standard_deviation": 0.23, "sites": 6}, "above_valence_edge_by_site_in_hse06_ev": [0.96, 1.04, 1.4, 0.94, 0.71, 0.84], "above_valence_edge_where_all_carriers_are_on_or_beside_the_defect_in_hse06_ev": {"mean": 1.01, "standard_deviation": 0.25, "sites": 5}, "above_valence_edge_in_r2scan_ev": {"mean": 0.76, "standard_deviation": 0.41, "sites": 6}, "notes_on_hse06": ["At 1 of the 6 sites a carrier lies mainly on the film's atoms beyond the defect's first neighbours at charge +1, in a trap that the film has anyway or that the defect made."]}, {"charges": "0/−1", "above_valence_edge_in_hse06_ev": {"mean": 2.96, "standard_deviation": 0.43, "sites": 5}, "below_conduction_edge_in_hse06_ev": {"mean": -0.85, "standard_deviation": 0.36, "sites": 5}, "above_valence_edge_by_site_in_hse06_ev": [3.05, 3.36, null, 3.2, 2.92, 2.26], "above_valence_edge_in_r2scan_ev": {"mean": 2.07, "standard_deviation": 0.4, "sites": 2}, "notes_on_hse06": ["At 5 of the 6 sites it lies above the conduction edge, so charge −1 is at best metastable.", "At 1 of the 6 sites there is no value, as a carrier is spread over the cell at charge −1."]}, {"charges": "−1/−2", "above_valence_edge_in_hse06_ev": null, "below_conduction_edge_in_hse06_ev": null, "above_valence_edge_by_site_in_hse06_ev": [null, null, null, null, null, null], "notes_on_hse06": ["At 5 of the 6 sites there is no value, as a carrier is spread over the cell at charge −2.", "At 1 of the 6 sites there is no value, as a carrier is spread over the cell at charge −1 and −2."]}], "vertical_levels": [{"from_charge": "+1", "to_charge": "0", "above_valence_edge_in_hse06_ev": {"mean": 2.3, "standard_deviation": 0.3, "sites": 5}, "below_conduction_edge_in_hse06_ev": {"mean": -0.14, "standard_deviation": 0.3, "sites": 5}, "above_valence_edge_by_site_in_hse06_ev": [2.12, 2.39, 2.79, 2.07, 2.13, null], "notes_on_hse06": ["At 2 of the 6 sites it lies within the conduction band.", "At 1 of the 6 sites there is no value, as a carrier lay away from the defect, the orbital nearest the gap wasn't the defect's, the changed state wasn't found on it, or a calculation failed. Any mean leaves such sites out."]}, {"from_charge": "0", "to_charge": "+1", "above_valence_edge_in_hse06_ev": {"mean": 0.03, "standard_deviation": 0.17, "sites": 4}, "below_conduction_edge_in_hse06_ev": {"mean": 2.12, "standard_deviation": 0.14, "sites": 4}, "above_valence_edge_by_site_in_hse06_ev": [0.0, -0.03, 0.28, -0.12, null, null], "notes_on_hse06": ["At 3 of the 6 sites it lies within the valence band.", "At 2 of the 6 sites there is no value, as a carrier lay away from the defect, the orbital nearest the gap wasn't the defect's, the changed state wasn't found on it, or a calculation failed. Any mean leaves such sites out."]}, {"from_charge": "−1", "to_charge": "0", "above_valence_edge_in_hse06_ev": {"mean": 1.93, "standard_deviation": 0.46, "sites": 5}, "below_conduction_edge_in_hse06_ev": {"mean": 0.18, "standard_deviation": 0.4, "sites": 5}, "above_valence_edge_by_site_in_hse06_ev": [2.07, 2.37, null, 2.24, 1.7, 1.25], "notes_on_hse06": ["At 2 of the 6 sites it lies within the conduction band.", "At 1 of the 6 sites there is no value, as a carrier lay away from the defect, the orbital nearest the gap wasn't the defect's, the changed state wasn't found on it, or a calculation failed. Any mean leaves such sites out."]}], "u_by_charge_in_hse06_ev": {"0": {"mean": 2.22, "standard_deviation": 0.1, "sites": 4}}, "states_in_hse06": [{"charge": "+1", "sites_by_where_its_carriers_lie": {"on or beside the defect": 5, "some trapped elsewhere in the film": 1}, "sites_where_it_is_the_lowest_of_the_charges_tried_somewhere_in_the_gap": 6, "sites_by_unpaired_electrons": {"4": 5, "6": 1}, "sites_by_element_with_most_spin": {"Fe": 6}, "the_guests_spin_and_bonds_are_of": "the 5 of these sites with no carrier elsewhere", "spin_on_the_added_Fe_where_the_state_has_unpaired_electrons": {"mean": 3.59, "standard_deviation": 0.06, "sites": 5}, "bonds_of_the_added_Fe": {"O": {"mean_number": 5.2, "mean_length_angstrom": 1.91}}, "formation_energy_in_r2scan_ev": {"mean": -0.08, "standard_deviation": 0.61, "sites": 6}}, {"charge": "0", "sites_by_where_its_carriers_lie": {"on or beside the defect": 6}, "sites_where_it_is_the_lowest_of_the_charges_tried_somewhere_in_the_gap": 6, "sites_by_unpaired_electrons": {"5": 6}, "sites_by_element_with_most_spin": {"Fe": 6}, "spin_on_the_added_Fe_where_the_state_has_unpaired_electrons": {"mean": 4.27, "standard_deviation": 0.02, "sites": 6}, "bonds_of_the_added_Fe": {"O": {"mean_number": 5.2, "mean_length_angstrom": 2.02}}, "formation_energy_in_r2scan_ev": {"mean": 0.68, "standard_deviation": 0.25, "sites": 6}}, {"charge": "−1", "sites_by_where_its_carriers_lie": {"on or beside the defect": 5, "some spread over the cell": 1}, "sites_where_it_is_the_lowest_of_the_charges_tried_somewhere_in_the_gap": 0, "sites_by_unpaired_electrons": {"4": 5}, "sites_by_element_with_most_spin": {"Fe": 5}, "spin_on_the_added_Fe_where_the_state_has_unpaired_electrons": {"mean": 3.7, "standard_deviation": 0.02, "sites": 5}, "bonds_of_the_added_Fe": {"O": {"mean_number": 4.8, "mean_length_angstrom": 2.11}}, "formation_energy_in_r2scan_ev": {"mean": 2.97, "standard_deviation": 0.56, "sites": 2}}, {"charge": "−2", "sites_by_where_its_carriers_lie": {"some spread over the cell": 6}, "sites_where_it_is_the_lowest_of_the_charges_tried_somewhere_in_the_gap": 0}], "film": {"cells": 6, "atoms_in_a_cell": {"In": 42, "O": 63}, "atoms_of_all_its_cells_by_number_of_bonds_in_r2scan": {"In": {"4": 3, "5": 90, "6": 153, "7": 6}, "O": {"3": 90, "4": 288}}, "density_in_r2scan_rvv10_g_per_cm3": 7.04, "static_dielectric_constant_in_r2scan": 15.31, "electronic_dielectric_constant_in_r2scan": 4.63, "gap_in_hse06_ev": 2.12, "gap_in_r2scan_ev": 1.12, "cells_found_to_trap_one_hole_stably_with_nothing_added_in_hse06": "6 of 6", "level_of_that_hole_above_valence_edge_in_hse06_ev": {"mean": 0.68, "standard_deviation": 0.09, "sites": 6}, "cells_found_to_trap_one_electron_stably_with_nothing_added_in_hse06": "0 of 6"}, "run_times": ["a batch of r²SCAN relaxations in our DFT code, 94 runs (105 atoms): 16 to 1,181 s each on 16 vCPUs (AMD EPYC, Intel Xeon).", "a batch of r²SCAN single points in our DFT code, 6 runs (105 atoms): 11 to 14 s each on 16 vCPUs (AMD EPYC).", "a batch of HSE06 relaxations in our DFT code, 36 runs (105 atoms): 74 to 1,996 s each on 16 vCPUs (AMD EPYC, Intel Xeon).", "a batch of HSE06 single points in our DFT code, 12 runs (105 atoms): 35 to 730 s each on 16 vCPUs (AMD EPYC).", "a further r²SCAN relaxation in our DFT code, 3 runs (105 atoms): 98 to 329 s each on 16 vCPUs (Intel Xeon).", "a further r²SCAN relaxation in our DFT code, 4 runs (105 atoms): 721 to 1,177 s each on 4 vCPUs (Intel Xeon).", "a further HSE06 relaxation in our DFT code, 6 runs (105 atoms): 1,528 to 3,533 s each on 8 vCPUs (Intel Xeon)."]}